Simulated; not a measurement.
{"formula": "HfTe3O8", "space_group": "Ia-3", "property": "band gap", "method": {"name": "HSE06, without phonons or spin–orbit coupling, but for the values that name the coupling", "program": "dft"}, "notes": ["The change that spin–orbit coupling makes to the gap is from HSE06 made self-consistent with it.", "HSE06's band edges weren't searched for again with the coupling, so its gap with that may really be narrower."], "caution": "The crystal's structure or ground state is in some doubt; see the notes after the results.", "values": {"band_gap_eV": 5.23, "gap_type": "direct", "valence_top_at": "Γ", "conduction_bottom_at": "Γ", "least_direct_gap_eV": 5.23, "band_gap_with_spin_orbit_eV": 5.08, "least_direct_gap_with_spin_orbit_eV": 5.08}, "structure": {"cell": {"a": 11.356}, "sites": [["Hf", "8a", 0, 0, 0], ["Te", "24d", 0.203, 0, 0.25], ["O", "16c", 0.1671, 0.1671, 0.1671], ["O", "48e", 0.0635, 0.139, 0.5989]], "relaxed_in": "r²SCAN", "starting_structure": "a measured one from the Crystallography Open Database"}, "ground_state": {"method": "r²SCAN", "program": "dft", "energy_above_hull_meV_per_atom": 0, "band_gap_eV": 4.41, "band_gap_with_spin_orbit_eV": 4.27, "magnetic_order": "none"}, "notes_on_the_results": {"notes": ["The remaining notes are on the crystal's structure and ground state.", "The ground state's band edges weren't searched for again with spin–orbit coupling, so its gap with that may be too wide."], "on_the_method": {"known_error": "In our tests on crystals other than halides to which it gave 4 to 6 eV, HSE06 missed 14 measured band gaps by 0.4 eV on average, nearly always too narrow, and 28 edges of absorption by as much, either way."}}, "run_times": {"this_property": ["HSE06 single point with band energies (48 atoms, 2×2×2 k-mesh, bands at 1 k-point): 40 s on 32 vCPUs (AMD EPYC).", "HSE06 single point (48 atoms, 2×2×2 k-mesh): 37 s on 16 vCPUs (AMD EPYC).", "HSE06+SOC single point (48 atoms, 2×2×2 k-mesh): 2.0 min on 32 vCPUs (AMD EPYC).", "Together these used 96 vCPU-minutes."]}}